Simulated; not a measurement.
{"material": "amorphous Fe₄₄B₃₂Co₂₄", "nominal_atomic_percent": {"B": 32.0, "Co": 24.0, "Fe": 44.0}, "how_its_cells_were_made": "The learned potential PET-OMat-S 1.0 cooled 4 melts of about 100 atoms (starting temperature 2500 to 2700 K) at 68 to 75 K/ps, with its pressure corrected to DFT's, to 45% of their starting temperature, and then to 300 K in a few ps. VASP, in r²SCAN at one k-point, with collinear spin from a ferromagnetic start, then relaxed each glass's atoms and volume at 0 K. So fast a quench leaves more disorder than a real glass has, and the composition may really crystallise or unmix.", "cell": "Number 3 of 3. One cell's values scatter about the glass's.", "atoms_in_the_cell": {"B": 32, "Co": 24, "Fe": 44}, "structure": {"method": "A learned potential's quench, relaxed in r²SCAN by VASP.", "cubic_cell_side_angstrom": 9.806, "positions_angstrom": {"B": [[0.12, 9.25, 3.68], [0.62, 1.81, 6.41], [8.85, 4.19, 3.89], [3.26, 9.23, 3.87], [8.37, 1.53, 0.42], [5.18, 5.67, 4.38], [1.96, 4.26, 5.18], [1.69, 7.47, 5.55], [6.02, 7.84, 9.23], [8.35, 2.16, 6.55], [9.78, 4.59, 7.68], [4.93, 2.65, 2.22], [6.51, 7.01, 7.56], [6.02, 3.22, 8.69], [3.88, 5.67, 9.47], [3.07, 8.88, 2.11], [0.74, 2.23, 2.78], [5.08, 9.31, 6.09], [2.66, 7.12, 7.04], [2.61, 1.53, 6.62], [8.77, 8.52, 0.89], [5.01, 9.5, 9.22], [7.52, 1.32, 3.73], [6.78, 5.26, 1.11], [4.62, 5.57, 2.68], [2.85, 4.3, 0.13], [0.01, 6.3, 8.16], [8.03, 7.14, 4.49], [0.84, 6.18, 2.39], [1.61, 9.02, 9.18], [5.65, 3.99, 4.93], [7.24, 8.78, 2.06]], "Co": [[5.83, 5.29, 6.51], [0.69, 1.69, 0.78], [3.67, 7.98, 5.44], [8.65, 2.78, 2.46], [7.3, 1.53, 8.35], [1.82, 2.33, 4.74], [7.75, 3.93, 7.6], [7.11, 9.58, 0.15], [1.78, 3.41, 7.16], [4.58, 1.26, 7.74], [3.85, 0.76, 5.25], [4.48, 6.96, 7.98], [5.45, 9.28, 3.95], [1.45, 0.87, 8.05], [9.11, 7.62, 2.67], [7.37, 5.32, 4.65], [2.58, 2.52, 9.22], [4.15, 7.47, 3.1], [5.54, 2.07, 4.12], [9.64, 3.72, 5.74], [7.42, 7.13, 0.79], [1.73, 0.59, 3.01], [5.14, 8.96, 1.39], [7.75, 9.1, 4.0]], "Fe": [[8.92, 0.39, 2.13], [1.66, 7.94, 3.56], [0.76, 4.16, 0.77], [0.35, 6.9, 0.38], [8.63, 5.19, 9.43], [3.29, 9.12, 7.62], [3.84, 3.08, 5.89], [6.85, 0.68, 5.75], [9.39, 1.26, 4.63], [6.52, 6.91, 2.99], [2.02, 5.71, 8.62], [4.82, 4.19, 0.92], [0.89, 8.04, 7.62], [8.62, 5.27, 2.14], [5.08, 6.64, 0.94], [6.59, 1.3, 2.0], [9.49, 9.75, 9.3], [7.36, 3.34, 0.44], [8.27, 7.83, 8.44], [6.2, 7.53, 5.53], [1.57, 9.69, 5.52], [2.72, 5.71, 1.6], [1.09, 5.77, 6.41], [0.02, 6.0, 4.38], [6.25, 5.41, 8.89], [8.32, 6.13, 6.66], [5.09, 1.77, 0.21], [6.01, 2.75, 6.62], [1.06, 4.17, 3.23], [3.83, 3.89, 3.64], [6.34, 4.1, 2.85], [3.51, 5.42, 6.2], [1.07, 8.89, 1.38], [4.18, 4.03, 8.2], [2.62, 5.92, 4.03], [2.7, 2.81, 1.77], [3.04, 7.71, 0.1], [7.57, 2.99, 4.85], [3.03, 0.41, 0.38], [9.54, 2.57, 8.45], [8.98, 0.17, 6.98], [6.28, 9.08, 7.62], [4.05, 0.94, 2.63], [9.49, 8.18, 5.43]]}}, "density": {"method": "The volume that VASP's r²SCAN gave after the learned potential's quench.", "known_error": "Against 31 measured amorphous metals it was 3% high on average, and its root-mean-square error in a change was 9%.", "g_per_cm3": 7.43}}